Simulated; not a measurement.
{"formula": "RbLaHgSe3", "space_group": "Cmcm", "property": "effective masses", "method": {"name": "r²SCAN+rVV10 without spin–orbit coupling or phonons, as the bare bands' conductivity masses, averaged over each edge's carriers at 300 K", "program": "The DFT code and BoltzTraP2 26.3.1", "known_error": "In our tests against HSE06 with spin–orbit coupling, r²SCAN's mean masses were 8% off for the electrons of 12 semiconductors and 13% off for the holes of nine, which were mostly too light."}, "notes": ["A carrier's mass is the harmonic mean over directions.", "The distance to the next band is the least at one k-point, among the states within 0.1 eV of the edge.", "Spin–orbit coupling on its heavy atoms can change the masses markedly.", "The remaining notes are on the crystal's structure and ground state.", "The gap in r²SCAN+rVV10 is typically 20 to 30% too narrow, by our tests.", "With spin–orbit coupling a gap in r²SCAN+rVV10 is usually too narrow, so it needn't be nearer the real one than the gap without."], "values": {"electron_mass_mₑ": 0.27, "electron_masses_by_direction_mₑ": {"along a": 0.22, "along c": 0.26, "along b": 0.39}, "electron_density_of_states_mass_mₑ": 0.27, "effective_density_of_conduction_states_at_300_K_per_cm3": 3.5e+18, "conduction_bottom_at": "Γ", "distance_to_the_next_conduction_band_eV": 0.9, "hole_mass_mₑ": 1.6, "hole_masses_by_direction_mₑ": {"along b": 1.3, "along a": 1.3, "along c": 3.0}, "hole_density_of_states_mass_mₑ": 2.3, "effective_density_of_valence_states_at_300_K_per_cm3": 8.6e+19, "valence_top_at": "Γ", "distance_to_the_next_valence_band_eV": 0.0}, "structure": {"cell": {"a": 4.405, "b": 14.94, "c": 11.417}, "sites": [["Rb", "4c", 0, 0.2543, 0.25], ["La", "4a", 0, 0, 0], ["Hg", "4c", 0, 0.5433, 0.25], ["Se", "4c", 0, 0.9309, 0.25], ["Se", "8f", 0, 0.367, 0.5539]], "relaxed_in": "r²SCAN+rVV10", "starting_structure": "a calculated one from the Alexandria database"}, "ground_state": {"method": "r²SCAN+rVV10", "program": "dft", "energy_above_hull_meV_per_atom": 0, "magnetic_order": "none"}, "run_times": {"this_property": ["r²SCAN+rVV10 single point with band energies, 5 runs (12 atoms, 24 k-points): from 10 s (bands at 40 k-points) to 14 s (bands at 320 k-points) on 16 vCPUs, summing to 63 s.", "r²SCAN+rVV10 single point with band energies (12 atoms, 24 k-points, bands at 27 k-points): 34 s on 4 vCPUs (Intel Xeon).", "BoltzTraP2, band interpolation and Boltzmann transport (12 atoms, 6 bands, 298 irreducible k-points): 14 s on 4 vCPUs (Intel Xeon).", "Together these used 20 vCPU-minutes."]}}